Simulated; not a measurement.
{"formula": "Rb4La3YS8", "space_group": "R-3m", "property": "band gap", "method": {"name": "HSE06, without phonons or spin–orbit coupling, but for the values that name the coupling", "program": "dft", "known_error": "In our tests on 150 semiconductors to which it gave 1 to 4 eV, HSE06 missed the measured gap by 0.3 eV on average, and was up to about 1 eV too narrow in ionic ones."}, "notes": ["Whether the gap is direct is left open, since the calculated cell is nearly 4 copies of a smaller one, whose bands it folds together."], "structure": {"cell": {"a": 8.466, "c": 22.824}, "sites": [["Rb", "3a", 0, 0, 0], ["Rb", "9e", 0.5, 0, 0], ["La", "9d", 0.5, 0, 0.5], ["Y", "3b", 0, 0, 0.5], ["S", "6c", 0, 0, 0.2342], ["S", "18h", 0.1611, 0.8389, 0.566]], "relaxed_in": "r²SCAN+rVV10", "starting_structure": "a calculated one from the Alexandria database"}, "values": {"band_gap_eV": 3.36, "gap_type": null, "least_direct_gap_eV": null, "band_gap_with_spin_orbit_eV": 3.32}, "ground_state": {"method": "r²SCAN+rVV10", "program": "dft", "energy_above_hull_meV_per_atom": 8, "band_gap_eV": 2.8, "magnetic_order": "none"}, "notes_on_the_results": {"notes": ["The gap with spin–orbit coupling is HSE06's, less the 0.04 eV that the coupling takes from the gap in r²SCAN on this structure."]}, "run_times": {"this_property": ["HSE06 single point with band energies (16 atoms, 25 k-points, bands at 4 k-points): 25 s on 16 vCPUs (AMD EPYC).", "r²SCAN single point, 2 runs (16 atoms): 9 s (25 k-points) and 18 s (108 k-points) on 4 vCPUs (Intel Xeon).", "r²SCAN single point with band energies (16 atoms, 25 k-points, bands at 35 k-points): 6 s on 16 vCPUs (AMD EPYC).", "r²SCAN single point with band energies (16 atoms, 25 k-points, bands at 3 k-points): 9 s on 4 vCPUs (Intel Xeon).", "r²SCAN+SOC single point with band energies (16 atoms, 25 k-points, with a search for the band edges over many further k-points): 15 s on 16 vCPUs (AMD EPYC).", "Together these used 15 vCPU-minutes.", "Of these, the runs added for a study of the band edges with spin–orbit coupling (methods run: r²SCAN, r²SCAN+SOC) used 8.0 vCPU-minutes.", "A calculation may also rest on runs that weren't added for it."]}}